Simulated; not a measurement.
{"formula": "YbNi4B", "space_group": "P6/mmm", "property": "plasma frequency and Fermi velocity", "method": {"name": "r²SCAN", "program": "The DFT code and BoltzTraP2 26.3.1", "known_error": "In our tests on 28 metals, its plasma frequencies missed the measured ones by 13% in the median and were mostly too high, most of all in the magnets Fe and FeSn, at 1.7 and 2.6 times the measured."}, "notes": ["BoltzTraP2 interpolated the bands from 6006 irreducible k-points. The sums over the Fermi surface are at 300 K, without spin–orbit coupling. The plasma frequency is Drude's, unscreened. All electrons are taken to have one mean free path λ, which isn't calculated. Correlations that make electrons heavier are left out.", "These are the figures of the magnetic order that is given, and can change much with that order.", "The remaining notes are on the crystal's structure and ground state.", "r²SCAN binds trivalent Yb too weakly, by about 0.6 eV for each Yb atom beyond its usual error, and divalent YbCl₂ by 0.4, in our tests against measurement. It also puts Yb's filled 4f levels too high, which narrows the gap of a compound of divalent Yb or closes it.", "r²SCAN can give a metal moments that are too large, or that the real one lacks, and can choose the wrong order."], "caution": "The crystal's structure or ground state is in some doubt; see the notes after the results.", "values": {"plasma_frequency_eV": 2.47, "rms_fermi_velocity_1e5_m_per_s": 1.44, "resistivity_times_mean_free_path_1e-16_ohm_m2": 17.1, "lowest_plasma_frequency_eV": 1.98, "highest_plasma_frequency_eV": 3.24, "resistivity_times_mean_free_path_along_best_axis_1e-16_ohm_m2": 10.6, "resistivity_times_mean_free_path_along_worst_axis_1e-16_ohm_m2": 24.9}, "structure": {"cell": {"a": 4.937, "c": 6.828}, "sites": [["Yb", "1a", 0, 0, 0], ["Yb", "1b", 0, 0, 0.5], ["Ni", "2c", "1/3", "2/3", 0], ["Ni", "6i", 0.5, 0, 0.2923], ["B", "2d", "1/3", "2/3", 0.5]], "relaxed_in": "r²SCAN", "starting_structure": "a calculated one from the Materials Project"}, "ground_state": {"method": "r²SCAN", "program": "dft", "energy_above_hull_meV_per_atom": 0, "magnetic_order": "antiferromagnetic"}, "notes_on_the_results": {"notes": ["The plasma frequency is 1.98 eV in the ab plane and 3.24 along c, with a root mean square of 2.47. On their own k-mesh, these sums have 1.36 states per eV and atom at the Fermi level.", "The resistivity times λ is 24.9 × 10⁻¹⁶ Ω m² in the ab plane and 10.6 along c, with a harmonic mean of 17.1.", "The remaining notes are on the crystal's structure and ground state.", "A further run with spin–orbit coupling ended with markedly other moments than the ground state's, which may or may not be the coupling's doing."]}, "run_times": {"this_property": ["r²SCAN single point with band energies, with its SCF unconverged, 62 runs (24 atoms, 576 k-points, spin-polarised): from 3.8 min (bands at 180 k-points) to 8.7 min (bands at 194 k-points) on 16 vCPUs (AMD EPYC), summing to 6.4 h.", "r²SCAN single point with band energies, 62 runs (24 atoms, 576 k-points, spin-polarised): from 1.9 min (bands at 194 k-points) to 24 min (bands at 180 k-points) on 32 vCPUs, summing to 6.6 h.", "BoltzTraP2, band interpolation and Boltzmann transport, 5 runs (24 atoms, 42 bands): from 7 s (54 irreducible k-points) to 34 s (2,160 irreducible k-points) on 4 vCPUs (AMD EPYC), summing to 73 s.", "BoltzTraP2, band interpolation and Boltzmann transport (24 atoms, 42 bands, 6,006 irreducible k-points): 2.5 min on 32 vCPUs (Intel Xeon).", "Together these used 315 vCPU-hours."]}}